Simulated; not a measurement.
{"formula": "La6Mg23C", "space_group": "Fm-3m", "property": "surface energy and work function", "of": {"face": "(1 1 1)", "terminations": ["3 Mg, with Mg at 0.85 Å beneath it as cut", "3 La, with 3 Mg at 0.09 Å beneath it as cut"]}, "method": {"name": "r²SCAN on a slab", "program": "dft", "known_error": "In our r²SCAN tests, work functions were 0.2 eV too low on average and up to 0.7 (37 faces of 16 crystals), and five elements' mean surface energies within 21% of measurement; compounds' are untested."}, "notes": ["The surface stress is rough: in our test on one face of a metal, it went from 0.8 to 1.9 N/m with the mesh and the thickness.", "The slab's two sides differ, so its energy and stress are their means, and any pair of numbers is in the order of the terminations.", "The slab is bare and stoichiometric. A learned potential (PET-OMat) chose its cut and starting positions, from which r²SCAN relaxed it, with its middle held. A reconstruction may have been missed, and no other thickness was tried."], "structure": {"cell": {"a": 14.542}, "sites": [["La", "24e", 0.3156, 0, 0], ["Mg", "4a", 0, 0, 0], ["Mg", "24d", 0, 0.25, 0.25], ["Mg", "32f", 0.1207, 0.1207, 0.1207], ["Mg", "32f", 0.3269, 0.3269, 0.3269], ["C", "4b", 0.5, 0.5, 0.5]], "relaxed_in": "r²SCAN", "starting_structure": "a measured one from the Crystallography Open Database", "slab": {"atoms": 60, "thickness_A": 16.8, "surface_cell": {"a": 10.28, "b": 10.28, "gamma": 120.0}}}, "values": {"mean_surface_energy_J_per_m2": 0.84, "work_function_eV": [3.66, 3.17], "mean_tensile_surface_stress_averaged_over_directions_N_per_m": 0.2, "outer_atoms_move_out_from_slab_middle_A": [{"Mg": -0.32}, {"La": -0.14}]}, "ground_state": {"method": "r²SCAN", "program": "dft", "energy_above_hull_meV_per_atom": 0, "magnetic_order": "none"}, "notes_on_the_results": {"notes": ["The cut breaks 19.7 La–Mg (3.56 to 3.77 Å) and 17.5 Mg–Mg (2.97 to 3.19 Å) bonds per nm², besides 3.3 Mg–Mg (3.51 Å) contacts, for the two new faces together."]}, "run_times": {"this_property": ["The learned potential PET-OMat, first guess at the structure, which DFT may not use (30 atoms): 13 s on 4 vCPUs (AMD EPYC).", "The learned potential PET-OMat, screening and relaxations of candidate slabs, 4 runs: from 37 s (at most 112 atoms, 1 face) to 2.3 min (at most 200 atoms, 3 faces) on 16 vCPUs, summing to 5.5 min.", "r²SCAN relaxation in a fixed cell, 4 runs (60 atoms, cell with vacuum, 5 steps): from 65 s (16 k-points) to 2.5 min (12 k-points) on 16 vCPUs (AMD EPYC), summing to 6.1 min.", "r²SCAN single point, 7 runs: from 57 s (30 atoms, 288 k-points) to 2.1 min (60 atoms, 24 k-points, cell with vacuum) on 16 vCPUs (AMD EPYC), summing to 10 min.", "Together these used 5.8 vCPU-hours.", "These runs were for 4 cuts of its faces together."]}}